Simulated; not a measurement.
{"formula": "SrZrF6", "space_group": "Cmme", "property": "electric field gradients and quadrupole couplings", "method": {"name": "r²SCAN", "program": "dft", "known_error": "In our tests on 74 crystals, 83 quadrupole couplings of various elements lay typically 10% from the measured ones, and within 25% four times in five, though small ones can be far off."}, "notes": ["The gradients are for atoms at rest. Vzz is the tensor's principal value of largest size. A coupling is the size of eQVzz/h, for the isotope's tabulated quadrupole moment Q (Stone, IAEA, INDC(NDS)-0833, 2021). A site's number counts its element's sites in the structure's order.", "The remaining notes are on the crystal's structure and ground state.", "The gap of a halide in r²SCAN is typically 25 to 35% too narrow, by our tests."], "caution": "Some of these results are doubtful; see the notes after them.", "values": {"sites": {"Sr": {"Vzz_1e21_V_per_m2": 5.06, "asymmetry": 0.33, "Vzz_axis": "along a", "isotope": "87Sr", "quadrupole_coupling_size_MHz": 37.3, "highest_NQR_line_MHz": 6.17}, "Zr": {"Vzz_1e21_V_per_m2": 8.67, "asymmetry": 0.05, "isotope": "91Zr", "quadrupole_coupling_size_MHz": 36.9, "highest_NQR_line_MHz": 11.1}, "F1": {"Vzz_1e21_V_per_m2": 5.06, "asymmetry": 0.87}, "F2": {"Vzz_1e21_V_per_m2": 5.4, "asymmetry": 0.22}}}, "structure": {"cell": {"a": 7.55, "b": 10.946, "c": 5.332}, "sites": [["Sr", "4g", 0, 0.25, 0.4531], ["Zr", "4a", 0.25, 0, 0], ["F", "8m", 0, 0.0764, 0.1543], ["F", "16o", 0.1888, 0.1281, 0.7385]], "relaxed_in": "r²SCAN", "starting_structure": "a calculated one from the Materials Project"}, "ground_state": {"method": "r²SCAN", "program": "dft", "energy_above_hull_meV_per_atom": 0, "magnetic_order": "none"}, "notes_on_the_results": {"notes": ["Where the asymmetry is near 1, Vzz's sign and axis say little."]}, "run_times": {"this_property": ["r²SCAN single point with electric field gradients (16 atoms, 192 k-points): 20 s on 4 vCPUs (AMD EPYC)."]}}